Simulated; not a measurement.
{"formula": "AlAs", "crystal": "AlAs", "space_group": "F-43m", "property": "how much a point defect lowers the lattice thermal conductivity", "of": {"defect": "H between the atoms", "charge": -1, "unpaired_electrons": 0, "masses_amu": {"H": 1.0}, "1e20_per_cm3_as_percent_of_the_atoms": 0.23}, "series": ["Defects between the atoms in AlAs, at a charge of −1, as scatterers of heat", "H between the atoms in AlAs, at each charge, as a scatterer of heat", "H between the atoms in different crystals, at a charge of −1, as a scatterer of heat"], "method": {"programs": "VASP 6.6.1 for the forces, phono3py 4.13 for three-phonon scattering and the Boltzmann equation, FourPhonon 1.3 for four-phonon scattering, and our own scripts for the sum over the three lowest branches, isotope scattering (by Tamura's formula), relaxations, force constants and T-matrix", "steps": ["The defect's spin and starting structure were taken from a separate search of ours in VASP, among several structures. By that search's energies in r²SCAN, set against HSE06's band edges, this is its stable charge for Fermi levels from 1.03 to 2.09 eV above the valence-band top, in a gap of 2.09 eV.", "It was relaxed in r²SCAN in supercells of 64 and 216 sites, and from r²SCAN's structure in HSE06 and in PBEsol in 64, each at that method's own lattice constants, in a uniform background charge. Since one k-point can distort a defect in the small supercell, r²SCAN relaxed it there with 4 symmetric ones, and the force that one alone then leaves was taken out of the other two methods' relaxations. Its distances and stretching constants are given for the large supercell in r²SCAN, and for the small one in the other two.", "In each of those, force constants were calculated for the guest and its first neighbours, and for any far-moved or spin-bearing atoms and their neighbours, by moves of ±0.02 Å, with symmetry used for equivalent atoms. HSE06 and PBEsol take the change from the small supercell to the large one from r²SCAN. Further out, to about 11 Å, the change in the force constants comes from the defect's strain and the pure crystal's third-order constants.", "Each phonon's rate of scattering is the T-matrix's, which holds to all orders for one defect in an endless crystal (after Mingo and others, 2010). It's averaged over the defect's orientations, multiplied by the concentration, and added to the phonon's other rates. A rate that is given for a frequency is a weighted mean over the phonons within about 12% of it, each scaled to it as the fourth power (or within about 20% and as the square, for the pure crystal's). So near a sharp resonance it can be far from the rate at that very frequency. Mass and bonds interfere, so their separate parts don't add up to the whole. A resonance here is a frequency at which one scattering channel's phase shift rises through an odd multiple of π/2, where that channel scatters as strongly as it can. It may be sharp or very broad, and is counted only if the shift goes on by at least 0.1π before it falls back. The shifts are found with the crystal's spectrum smoothed over about 0.2% of its highest frequency, so a resonance that needs a sharper feature of that spectrum, such as a flat band's edge, isn't counted. In 200 tests on coarser grids of frequencies and wavevectors, 96% gave the same result within 3%. In the others the lowest resonance moved by up to 60%, or was found on only one grid.", "The pure crystal was relaxed in each method, at 0 K and with no thermal expansion. HSE06's was relaxed in r²SCAN with the hybrid's change in the forces and stress added, as found in a supercell of 64 atoms.", "Its harmonic force constants come from moving each atom by ±0.02 Å, in r²SCAN in a supercell of 216 atoms. HSE06's and PBEsol's are those, plus the method's own difference from r²SCAN in 64 atoms. Each supercell has one k-point, away from Γ, and a cutoff of 420 eV. The dipoles' long-range part has VASP's Born charges in PBEsol, and the electronic permittivity in r²SCAN from our DFT code. It's multiplied by 0.99 in HSE06 and 0.89 in PBEsol, as fitted to their distant force constants.", "Its third- and fourth-order constants were fitted to the forces in small, randomly shaken supercells, in r²SCAN and in PBEsol. HSE06 has no fit of its own. It takes r²SCAN's, with the third order multiplied by 1.01, the ratio of the two methods' cubic forces in one shaken supercell.", "The conductivity is the lattice's alone, with three-phonon, four-phonon and natural isotope scattering, and is a mean over directions unless one is named. Relaxation times were summed over a mesh of 29,791 wavevectors, except in the three lowest branches, which our own script summed over 6,000 distinct ones that crowd towards Γ. There the three- and four-phonon rates are interpolated, with the three-phonon ones near Γ calculated on meshes two and four times as fine. For longer waves than were calculated, both are taken to fall as the square of the frequency. What the full solution of the Boltzmann equation adds to the relaxation times' result was taken from a mesh of 9,261 wavevectors, and the tunnelling between branches was added."], "known_error": "This method missed our pass mark against measurements at 300 K. For 11 impurities that give few free carriers, r²SCAN's added thermal resistivity is typically off by a factor of 1.6, either way, where the mark was 1.5. The worst three are off by 2.5 to 3, and the conductivity itself typically by 22%. Of 21 pairs of their samples that differ clearly, 15 are in the right order. A twelfth impurity gave no result. No interstitial is in that check. It's much worse for dopants that give free carriers. For five in Si, 3C-SiC and GaN, the measured added resistivity is typically four times r²SCAN's, and can be far more, probably because the carriers' own scattering is left out. So these values aren't those of a crystal with that many free carriers. The change in the force constants is cut off beyond the nearest atoms, in every method alike. Against r²SCAN's own forces for a frozen sound wave, on ten dopants, that put the bonds' part of the scattering off by about 10% in the middle of the acoustic band, and by a typical factor of 1.5 (2.7 at worst) at the lowest frequencies tested, either way. Against published calculations of 12 defects, r²SCAN's added resistivity is within 40% for nine. For three shallow dopants it's about two to four times smaller than theirs, which we haven't explained."}, "results": {"r²SCAN": {"mean_conductivity_at_300_K_without_free_carriers_W_per_m_K": {"pure": 99.9, "1e17 per cm³": 99.7, "1e18 per cm³": 97.7, "1e19 per cm³": 83.0, "1e20 per cm³": 44.5, "1e21 per cm³": 17.5}, "defects_per_cm3_that_lower_it_by": {"a tenth": 5.2e+18, "half": 7.2e+19}, "with_1e20_defects_per_cm3": {"fall_at_300_K_percent": 56, "added_thermal_resistivity_at_300_K_m_K_per_kW": 12, "conductivity_at_300_K_with_part_of_the_scattering_W_per_m_K": {"the change of the bonds alone, as if the guest had no mass": 44.5}, "other_conductivities_W_per_m_K": {"at 200 K": {"pure": 173, "with_defects": 62.4}, "at 400 K": {"pure": 68.4, "with_defects": 35.3}, "at 600 K": {"pure": 39.9, "with_defects": 25.0}, "with boundaries that limit free paths to 20 nm, at 300 K": {"pure": 9.52, "with_defects": 7.12}, "with boundaries that limit free paths to 100 nm, at 300 K": {"pure": 27.6, "with_defects": 15.3}, "with boundaries that limit free paths to 1000 nm, at 300 K": {"pure": 68.7, "with_defects": 29.3}}, "below_which_half_of_the_heat_is_carried_by_relaxation_times_at_300_K": {"frequency_THz": {"pure": 2.5}, "free_path_nm": {"pure": 350}}, "mean_scattering_rates_of_phonons_at_300_K_per_ns": {"0.5 THz": {"by_the_defects": 0.013, "by_their_bonds_alone": 0.013, "in_the_pure_crystal": 1.0}, "1 THz": {"by_the_defects": 0.24, "by_their_bonds_alone": 0.24, "in_the_pure_crystal": 3.3}, "1.5 THz": {"by_the_defects": 1.7, "by_their_bonds_alone": 1.7, "in_the_pure_crystal": 4.8}, "2 THz": {"by_the_defects": 15, "by_their_bonds_alone": 15, "in_the_pure_crystal": 7.1}, "3 THz": {"by_the_defects": 71, "by_their_bonds_alone": 71, "in_the_pure_crystal": 18}, "4 THz": {"by_the_defects": 46, "by_their_bonds_alone": 46, "in_the_pure_crystal": 54}}}, "lowest_resonance": "none up to 4.5 THz, below which over 90% of the pure crystal's heat is carried", "the_guest's_neighbours": [{"to": "2 Al", "distance_Å": 1.86, "stretching_constant_eV_per_Å2": 1.1}, {"to": "2 Al", "distance_Å": 2.64, "stretching_constant_eV_per_Å2": -0.6}, {"to": "1 As", "distance_Å": 2.76, "stretching_constant_eV_per_Å2": 1.7}, {"to": "4 As", "distance_Å": 2.91, "stretching_constant_eV_per_Å2": 1.1}, {"to": "1 As", "distance_Å": 3.13, "stretching_constant_eV_per_Å2": 0.4}], "principal_stiffnesses_against_moving_that_atom_alone_eV_per_Å2": {"H": [2.3, 3.8, 4.6]}}, "HSE06": {"mean_conductivity_at_300_K_without_free_carriers_W_per_m_K": {"pure": 99.6, "1e17 per cm³": 99.3, "1e18 per cm³": 96.7, "1e19 per cm³": 79.7, "1e20 per cm³": 40.8, "1e21 per cm³": 15.8}, "defects_per_cm3_that_lower_it_by": {"a tenth": 4e+18, "half": 5.9e+19}, "with_1e20_defects_per_cm3": {"fall_at_300_K_percent": 59, "added_thermal_resistivity_at_300_K_m_K_per_kW": 14, "conductivity_at_300_K_with_part_of_the_scattering_W_per_m_K": {"the change of the bonds alone, as if the guest had no mass": 40.9}, "other_conductivities_W_per_m_K": {"at 200 K": {"pure": 173, "with_defects": 57.0}, "at 400 K": {"pure": 68.3, "with_defects": 32.6}, "at 600 K": {"pure": 40.2, "with_defects": 23.4}, "with boundaries that limit free paths to 20 nm, at 300 K": {"pure": 9.58, "with_defects": 7.0}, "with boundaries that limit free paths to 100 nm, at 300 K": {"pure": 27.6, "with_defects": 14.6}, "with boundaries that limit free paths to 1000 nm, at 300 K": {"pure": 68.2, "with_defects": 26.8}}, "below_which_half_of_the_heat_is_carried_by_relaxation_times_at_300_K": {"frequency_THz": {"pure": 2.5}, "free_path_nm": {"pure": 360}}, "mean_scattering_rates_of_phonons_at_300_K_per_ns": {"0.5 THz": {"by_the_defects": 0.014, "by_their_bonds_alone": 0.014, "in_the_pure_crystal": 1.1}, "1 THz": {"by_the_defects": 0.28, "by_their_bonds_alone": 0.28, "in_the_pure_crystal": 3.3}, "1.5 THz": {"by_the_defects": 2.6, "by_their_bonds_alone": 2.6, "in_the_pure_crystal": 4.5}, "2 THz": {"by_the_defects": 70, "by_their_bonds_alone": 70, "in_the_pure_crystal": 7.2}, "3 THz": {"by_the_defects": 69, "by_their_bonds_alone": 69, "in_the_pure_crystal": 19}, "4 THz": {"by_the_defects": 48, "by_their_bonds_alone": 47, "in_the_pure_crystal": 46}}}, "lowest_resonance": {"frequency_THz": 2.0}, "the_guest's_neighbours": [{"to": "2 Al", "distance_Å": 1.88, "stretching_constant_eV_per_Å2": 0.9}, {"to": "2 Al", "distance_Å": 2.62, "stretching_constant_eV_per_Å2": -0.6}, {"to": "1 As", "distance_Å": 2.77, "stretching_constant_eV_per_Å2": 1.6}, {"to": "4 As", "distance_Å": 2.91, "stretching_constant_eV_per_Å2": 1.1}, {"to": "1 As", "distance_Å": 3.1, "stretching_constant_eV_per_Å2": 0.4}], "principal_stiffnesses_against_moving_that_atom_alone_eV_per_Å2": {"H": [2.3, 3.6, 4.2]}}, "PBEsol": {"mean_conductivity_at_300_K_without_free_carriers_W_per_m_K": {"pure": 70.6, "1e17 per cm³": 70.5, "1e18 per cm³": 69.0, "1e19 per cm³": 58.7, "1e20 per cm³": 32.3, "1e21 per cm³": 12.5}, "defects_per_cm3_that_lower_it_by": {"a tenth": 5e+18, "half": 7.8e+19}, "with_1e20_defects_per_cm3": {"fall_at_300_K_percent": 54, "added_thermal_resistivity_at_300_K_m_K_per_kW": 17, "conductivity_at_300_K_with_part_of_the_scattering_W_per_m_K": {"the change of the bonds alone, as if the guest had no mass": 32.3}, "other_conductivities_W_per_m_K": {"at 200 K": {"pure": 122, "with_defects": 44.9}, "at 400 K": {"pure": 48.3, "with_defects": 25.5}, "at 600 K": {"pure": 28.2, "with_defects": 17.9}, "with boundaries that limit free paths to 20 nm, at 300 K": {"pure": 8.2, "with_defects": 6.1}, "with boundaries that limit free paths to 100 nm, at 300 K": {"pure": 21.5, "with_defects": 12.2}, "with boundaries that limit free paths to 1000 nm, at 300 K": {"pure": 47.8, "with_defects": 21.3}}, "below_which_half_of_the_heat_is_carried_by_relaxation_times_at_300_K": {"frequency_THz": {"pure": 2.1}, "free_path_nm": {"pure": 310}}, "mean_scattering_rates_of_phonons_at_300_K_per_ns": {"0.5 THz": {"by_the_defects": 0.026, "by_their_bonds_alone": 0.026, "in_the_pure_crystal": 1.4}, "1 THz": {"by_the_defects": 0.6, "by_their_bonds_alone": 0.6, "in_the_pure_crystal": 3.4}, "1.5 THz": {"by_the_defects": 13, "by_their_bonds_alone": 13, "in_the_pure_crystal": 5.1}, "2 THz": {"by_the_defects": 88, "by_their_bonds_alone": 88, "in_the_pure_crystal": 14}, "3 THz": {"by_the_defects": 62, "by_their_bonds_alone": 62, "in_the_pure_crystal": 35}, "4 THz": {"by_the_defects": 54, "by_their_bonds_alone": 54, "in_the_pure_crystal": 43}}}, "lowest_resonance": {"frequency_THz": 1.8}, "the_guest's_neighbours": [{"to": "2 Al", "distance_Å": 1.9, "stretching_constant_eV_per_Å2": 0.9}, {"to": "2 Al", "distance_Å": 2.6, "stretching_constant_eV_per_Å2": -0.6}, {"to": "1 As", "distance_Å": 2.8, "stretching_constant_eV_per_Å2": 1.4}, {"to": "4 As", "distance_Å": 2.91, "stretching_constant_eV_per_Å2": 0.9}, {"to": "1 As", "distance_Å": 3.08, "stretching_constant_eV_per_Å2": 0.4}], "principal_stiffnesses_against_moving_that_atom_alone_eV_per_Å2": {"H": [2.0, 3.1, 3.9]}}}, "agreement": "At 300 K, 1e20 of these defects per cm³ lower the mean conductivity by 56% in r²SCAN, 59% in HSE06 and 54% in PBEsol. So the methods roughly agree on the added resistivity, whose largest value is 1.35 times the smallest. The lowest resonance is at 2.0 THz in HSE06 and 1.8 THz in PBEsol, but r²SCAN has none in the range that was searched.", "structure": {"host": {"cell_in_Å": {"r²SCAN": {"a": 5.677}, "HSE06": {"a": 5.676}, "PBEsol": {"a": 5.682}}, "sites_in_r²SCAN": [["Al", "4a", 0.0, 0.0, 0.0], ["As", "4c", 0.25, 0.25, 0.25]], "starting_structure": "a measured one from the Crystallography Open Database"}, "the_guest's_place_in_r²SCAN_as_fractions_of_the_cell": [0.251, 0.303, 0.749], "nearby_atoms_in_r²SCAN_in_Å_from_the_guest_with_x_along_a_and_y_in_the_plane_of_a_and_b": [["H", 0.0, 0.0, 0.0], ["Al", 1.14, 0.93, 1.14], ["Al", -1.14, 0.93, -1.14], ["Al", 1.42, -1.71, -1.42], ["Al", -1.43, -1.71, 1.43], ["As", -0.01, 2.76, 0.01], ["As", 2.89, -0.32, -0.03], ["As", 0.03, -0.32, -2.89], ["As", -0.04, -0.32, 2.9], ["As", -2.9, -0.32, 0.04], ["As", 0.0, -3.13, 0.0]]}, "notes": {"on all the methods": ["These values are for this defect alone, spread at random, with no clusters or precipitates. The higher concentrations may be far more than the crystal can dissolve.", "A charged defect comes with free carriers or with other defects that balance its charge, and their own scattering is left out, as is any heat that carriers conduct. For a shallow dopant, the free carriers can scatter more than the dopant does.", "The charge's pull on the ions is included only within the supercell. In 16 tests in r²SCAN, carrying it on to 11 Å by Coulomb's law typically raised the added resistivity by about 10% (from −4 to +21%), so it's probably a little low here, unless other charges screen that pull. The rates at the lowest frequencies typically rose by half, and at most nearly threefold, while some others fell. In 56 more tests it moved the lowest resonance by over 10% in about a tenth, and at most by a factor of two.", "Spin–orbit coupling is left out.", "In r²SCAN, the added resistivity at 1e20 per cm³ changes by 0.85% without the finest mesh of wavevectors, by relaxation times.", "The pure crystal's own force constants and scattering rates were calculated once beforehand, in 100 core-hours, which the runs below leave out.", "VASP prints its BRMIX warning once in a charged cell's first, rough run, since that starts from neutral atoms' density. That one is harmless."]}, "run_times": ["r²SCAN relaxation in VASP, 2 runs (65 to 217 atoms): 426 to 700 s each on 32 vCPUs (AMD EPYC, Intel Xeon).", "r²SCAN relaxation in VASP (65 atoms): 74 s on 16 vCPUs (Intel Xeon).", "r²SCAN force constants in VASP (65 atoms): 1,671 s on 16 vCPUs (AMD EPYC).", "the change in the force constants, and the supercell's stability, 4 runs: 1 to 2 s each on 4 vCPUs (AMD EPYC, Intel Xeon).", "r²SCAN force constants in VASP, 7 runs (217 atoms): 982 to 1,704 s each on 32 vCPUs (AMD EPYC, Intel Xeon).", "the T-matrix, and the Boltzmann equation in phono3py, 3 runs: 261 to 389 s each on 16 vCPUs (AMD EPYC, Intel Xeon).", "the scattering's phase shifts, for any resonances, 3 runs: 68 to 77 s each on 16 vCPUs (Intel Xeon).", "HSE06 relaxation in VASP (65 atoms): 296 s on 16 vCPUs (Intel Xeon).", "HSE06 force constants in VASP, 2 runs (65 atoms): 1,519 to 1,867 s each on 16 vCPUs (AMD EPYC).", "PBEsol relaxation in VASP (65 atoms): 68 s on 16 vCPUs (Intel Xeon).", "PBEsol force constants in VASP (65 atoms): 460 s on 16 vCPUs (Intel Xeon)."]}